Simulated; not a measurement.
{"formula": "K3TaPo2Se2", "space_group": "Fmm2", "property": "orbital make-up of the electronic states", "method": {"name": "r²SCAN+rVV10, with Löwdin's projections of the states", "program": "our DFT code", "known_error": "In our tests on 61 crystals, our DFT code and VASP agreed within 0.05 eV on a centre and 1 point on a share nine times in ten, but another choice of orbitals often changes a share by 10 to 60% of itself, and typically moves a centre by 0.1 eV, or by 0.3 for an early metal's d and 0.7 for a metal's p."}, "notes": ["Our DFT code projects the states on free atoms' orbitals, made orthogonal by Löwdin's method, and our own script averages over energy, so counts and shares are approximate.", "A shell's centre is the mean energy of the middle 80% of its filled states, over all its element's atoms, and its marks are the means around their 10% and 90% points. Its count includes its share of the bonds, so a formally empty shell has one too.", "Energies are from the valence-band top, and states are counted down to −17 eV. A shell may have gaps between its marks, so its centre is a mean and needn't be a level. Weight in a distant band can pull a mark far out, and the centre too.", "The shares of the highest filled and the lowest empty state are means over any states that are degenerate with them. Those within 0.3 eV can differ, since a flatter band nearby can outweigh that state.", "The rest of the states lies in shells that aren't named, such as most elements' outer s, or in no orbital, as between the atoms. Most metals' empty p shells aren't projected on, so their neighbours' counts and shares take in part of that weight.", "These states are calculated without spin–orbit coupling, which would split Po 6p, Se 4p and Ta 5d.", "The remaining notes are on the crystal's structure and ground state.", "Nearly all the compounds of Po from which the hull is built are copies of like elements' compounds, so a missing competing phase is likelier than usual.", "Without spin–orbit coupling, the gap in r²SCAN+rVV10 of a compound of Pb, Bi or Po can be far wider than the real one, as it is in PbTe and Bi₂Te₃.", "With spin–orbit coupling a gap in r²SCAN+rVV10 is usually too narrow, so it needn't be nearer the real one than the gap without."], "structure": {"cell": {"a": 11.049, "b": 12.301, "c": 8.581}, "sites": [["K", "4a", 0, 0, 0], ["K", "8b", 0.25, 0.25, 0.0915], ["Ta", "4a", 0, 0, 0.5222], ["Po", "8c", 0, 0.1841, 0.3432], ["Se", "8d", 0.1752, 0, 0.6829]], "relaxed_in": "r²SCAN+rVV10", "starting_structure": "a guess, made by putting other elements into another crystal's structure, with its cell estimated from like compounds, by learned potentials and a fit to DFT's volumes"}, "values": {"filled_shells": {"K 3p": {"electrons_per_atom": 6.0, "centre_eV": -13.9, "lower_mark_eV": -14.1, "upper_mark_eV": -13.8}, "Ta 5d": {"electrons_per_atom": 3.7, "centre_eV": null, "lower_mark_eV": null, "upper_mark_eV": -1.3}, "Po 6p": {"electrons_per_atom": 4.8, "centre_eV": -1.37, "lower_mark_eV": -2.7, "upper_mark_eV": -0.5}, "Se 4p": {"electrons_per_atom": 4.7, "centre_eV": -2.12, "lower_mark_eV": -3.2, "upper_mark_eV": -0.8}}, "shares_within_0.3_eV_of_the_valence_band_top_percent": {"Po 6p": 86, "Se 4p": 9, "Ta 5d": 2, "the rest": 3}, "shares_within_0.3_eV_of_the_conduction_band_bottom_percent": {"Ta 5d": 65, "Se 4p": 9, "Po 6p": 8, "the rest": 18}, "shares_of_the_highest_filled_state_percent": {"Po 6p": 87, "Se 4p": 12, "the rest": 1}, "shares_of_the_lowest_empty_state_percent": {"Ta 5d": 69, "Se 4p": 6, "Po 6p": 3, "the rest": 21}}, "ground_state": {"method": "r²SCAN+rVV10", "program": "our DFT code", "energy_above_hull_meV_per_atom": 38, "magnetic_order": "none"}, "notes_on_the_results": {"notes": ["Part of Ta 5d lies far down, among the s bands, which pull its lower mark down to −6.2 eV, and can pull its centre too, which comes out at −2.29 eV, so neither is given as a value.", "The highest energy at which K 3p holds most of the states is −13.71 eV, and the next band begins 1.10 eV above that."]}, "run_times": {"this_property": ["Our DFT code, r²SCAN+rVV10 single point with density of states (8 atoms, 5×5×5 k-mesh, 10×10×10 k-mesh for the density of states): 73 s on 16 vCPUs (Intel Xeon)."]}}